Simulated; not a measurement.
{"material": "amorphous SiO₂/largely crystalline HfO₂ with an oxide layer of 50% Mg and 50% Tm, at 3.6×10¹⁴ cations/cm²", "family": "thinner and thicker dipole layers between amorphous silica and largely crystalline hafnia", "design": {"dopant": "Mg", "codopant": "Tm", "share": 50, "cations": 4}, "added_cations_1e14_per_cm2": {"Mg": 1.81, "Tm": 1.81}, "method": "Learned potentials made this structure. NEP89 quenched the two films, and PET-MAD relaxed them, and then, with every mass set to 25 u, melted the middle of the stack at 5000 K, held it at 3200 K for 4.5 ps, cooled it to 1400 K in 9 ps and then to 100 K, and relaxed it. r²SCAN in our DFT code at 500 eV (PAW, Γ point, dipole correction) then relaxed it for up to 12 steps, towards 0.12 eV/Å. Atoms tagged 0 stayed where the potentials put them, and those tagged 2 moved as one body. The undoped stacks' and crystalline oxides' values were calculated beforehand in our DFT code, with the same PAW files. A threshold shift is the vacuum step of a blank, which is the same stack with a layer of HfO₂, less this stack's. The learned potential is poor for open 4f shells, so it melted Lu in place of Tm, and only the DFT relaxation tells the two apart. There Tm is trivalent, with its 4f electrons held in the core, so their levels are left out of the gap. The blank's layer has as many cations as this one. What HSE06 adds to the blank is taken from a blank with eight. No cell was tested for whether bonds still join the silica to the hafnia.", "check_against_measurements": "At this dose the method failed its check. With La, Al and Y, mean shifts from the blank were 0.165 V off, where predicting no shift gives 0.166, though the three came out in the measured order. From the stack with no layer, which wasn't the check's zero, they were 0.05 V off. The measured values were interpolated or scaled from other doses, and the other elements and quantities are unchecked at this one. Measured with Mg alone, in other stacks: −0.2 V (Ritzenthaler et al., ICICDT 2015) and −0.5 V (Sato et al., VLSI Symposium 2008), both at unknown doses. No measured shift was compared for Tm.", "limits": "There is no silicon channel, gate metal or fixed charge, and the layer was put at the interface by hand. The potentials have no explicit long-range electrostatics. PET-MAD's energies favour large dipoles more than r²SCAN's do, so it probably exaggerates differences between layers. The slab's free faces can set its gap. The melt's height is fixed by an assumed volume for each oxide, which the added thickness mostly repeats.", "note": "This is one small glass. Its step scatters from glass to glass by 0.6 to 1.2 V, depending on the layer, so only the mean of many is a prediction. A state's shares are as our DFT code divides it among the atoms, and another division would give other shares.", "caution": "Some of these results are doubtful; see the notes after them.", "zero_of_the_shifts": "The blank only adds HfO₂ to HfO₂, which should shift nothing, yet its vacuum step lies 0.21 ± 0.05 V from that of the stack with no layer, for an unknown cause. So the zero of these shifts is unsure by about that much, and those from the blank were mostly more negative than the measured ones.", "threshold_shift_of_all_cells_V": {"mean": -0.26, "standard_error": 0.084, "cells": 127, "mean_from_the_stack_with_no_layer": -0.047}, "r2SCAN": {"vacuum_step_hafnia_less_silica_eV": -1.104, "slab_gap_eV": 4.215, "highest_filled_state_shares": {"O": 0.96, "Si": 0.0, "Hf": 0.04, "Tm": 0.0, "Mg": 0.0}, "lowest_empty_state_shares": {"O": 0.58, "Si": 0.04, "Hf": 0.18, "Tm": 0.1, "Mg": 0.11}, "threshold_shift_V": -0.79, "largest_force_left_eV_per_angstrom": 0.089, "dopants": {"Mg": {"effective_coordination_number": 4.04, "oxygen_bond_angstrom": 1.991, "share_of_its_oxygens_on_Si": 0.11, "share_of_its_oxygens_on_Hf": 1.0}, "Tm": {"effective_coordination_number": 4.38, "oxygen_bond_angstrom": 2.146, "share_of_its_oxygens_on_Si": 0.75, "share_of_its_oxygens_on_Hf": 0.62}}, "Si_O_Si_bridges": 41, "oxygens_on_one_Si": 14, "O_O_bonds": 0}, "structure_from_the_learned_potentials": {"cell_angstrom": [10.5, 10.5, 27.0], "elements": "O O O Si O Si O Si O O O Si Si O Si O Si O O Si O O O Si Si O O O Si Si O Si O Si O Si O Si O Si O O Si O Si O O O O Si O O O O O O O O O O Si O Si O Si O O O O O Si O O O O O Hf O Hf Hf Hf Hf O O O O Hf O O Hf O O Hf O O Hf O O Hf O O O Hf O O O O Hf O Hf Hf O O O Hf O Hf O Hf O Hf O O Hf O O O O O O O O O O Hf Hf O Hf O Hf O O Hf O Tm O O O Tm O O Mg Mg", "tags": "000101100101110000010110110111000110101010011011010010101100001101010001111121112211212122222212221121112121221222111212111222212112112122122112111111111", "positions_angstrom": [[5.747, 2.725, 7.383], [1.735, 3.892, 5.415], [0.318, 4.396, 7.561], [6.475, 2.805, 8.842], [6.294, 5.914, 7.244], [2.251, 9.484, 16.456], [1.33, 3.605, 9.812], [0.259, 4.372, 5.934], [9.318, 0.576, 5.153], [7.918, 4.93, 11.621], [5.131, 6.697, 5.148], [2.939, 8.977, 11.012], [0.676, 4.91, 9.049], [8.461, 9.779, 9.979], [8.843, 1.992, 5.813], [10.344, 5.91, 5.531], [7.461, 5.685, 8.346], [9.013, 8.357, 5.793], [1.593, 8.544, 7.517], [9.234, 8.562, 10.674], [6.5, 4.325, 5.192], [6.212, 9.413, 8.679], [10.136, 1.436, 9.79], [5.953, 2.95, 5.794], [1.084, 7.909, 8.927], [10.218, 9.039, 11.848], [3.918, 0.04, 8.38], [9.929, 5.233, 10.059], [9.522, 4.817, 11.579], [4.642, 9.039, 8.606], [9.634, 3.344, 5.323], [9.035, 6.769, 5.995], [1.346, 0.962, 8.185], [6.002, 6.045, 13.874], [6.235, 0.053, 11.092], [6.416, 5.857, 5.614], [1.72, 8.962, 9.986], [2.049, 9.017, 6.034], [7.262, 1.373, 9.016], [10.226, 0.905, 8.216], [6.885, 6.409, 9.668], [4.352, 7.884, 7.486], [3.193, 3.701, 6.143], [1.524, 6.316, 8.966], [7.176, 6.334, 11.249], [0.735, 9.336, 5.177], [4.171, 8.435, 10.07], [5.255, 1.615, 13.566], [9.304, 1.963, 7.382], [7.016, 10.421, 9.702], [8.743, 6.346, 7.568], [9.842, 10.011, 7.49], [10.197, 5.69, 12.768], [4.4, 3.028, 5.23], [10.044, 7.901, 9.424], [3.531, 5.275, 6.624], [5.448, 2.893, 10.072], [5.885, 6.368, 12.242], [7.236, 1.981, 5.478], [2.794, 10.474, 6.142], [9.833, 9.723, 5.889], [7.792, 6.409, 5.04], [0.556, 2.444, 10.678], [9.155, 0.292, 17.753], [3.943, 6.858, 6.25], [9.983, 3.234, 11.744], [7.516, 4.09, 8.662], [1.463, 1.876, 11.876], [2.828, 7.73, 5.437], [3.059, 2.506, 7.265], [2.815, 0.906, 7.495], [8.2, 7.572, 11.461], [2.407, 9.402, 14.806], [5.437, 4.59, 14.394], [8.431, 5.352, 16.697], [2.143, 3.139, 14.408], [0.505, 5.643, 21.53], [4.468, 2.336, 16.006], [0.459, 1.135, 17.858], [9.087, 3.497, 16.407], [2.256, 8.307, 20.425], [7.503, 5.643, 21.53], [0.35, 2.226, 16.162], [2.436, 8.205, 12.401], [7.505, 6.896, 19.946], [2.592, 0.385, 17.272], [9.254, 8.306, 20.428], [5.848, 0.568, 17.434], [7.502, 4.172, 20.142], [5.751, 3.056, 20.432], [0.503, 9.422, 20.142], [9.252, 4.495, 21.957], [7.505, 0.391, 21.536], [7.502, 1.645, 19.954], [9.367, 2.776, 18.267], [0.504, 0.39, 21.536], [5.758, 9.744, 21.958], [2.254, 4.493, 21.96], [0.44, 2.335, 13.67], [7.211, 2.724, 16.252], [7.506, 9.424, 20.139], [5.129, 9.74, 15.293], [7.601, 6.86, 17.86], [9.456, 3.618, 14.382], [5.749, 1.688, 21.908], [5.819, 6.094, 16.986], [2.252, 6.936, 21.898], [9.043, 9.269, 16.406], [5.754, 6.938, 21.9], [4.003, 5.643, 21.528], [5.476, 4.212, 16.571], [4.0, 4.17, 20.14], [9.252, 9.742, 21.96], [9.255, 1.686, 21.908], [0.689, 9.073, 13.513], [9.121, 8.108, 18.168], [6.186, 0.968, 15.352], [2.251, 1.683, 21.911], [9.499, 5.917, 14.63], [5.751, 4.498, 21.954], [4.195, 1.551, 17.867], [5.961, 8.203, 18.356], [3.567, 4.748, 16.429], [2.252, 3.053, 20.435], [0.503, 6.895, 19.945], [4.004, 6.896, 19.945], [2.256, 9.741, 21.955], [7.589, 6.121, 14.203], [9.256, 6.936, 21.902], [7.946, 0.117, 15.353], [0.65, 9.62, 16.772], [0.503, 1.643, 19.953], [7.389, 8.101, 16.251], [3.235, 8.35, 17.029], [9.252, 3.055, 20.434], [1.883, 3.816, 16.362], [4.001, 1.644, 19.953], [5.756, 8.307, 20.426], [0.369, 5.028, 16.041], [4.006, 0.39, 21.536], [4.008, 9.423, 20.142], [0.199, 0.411, 13.945], [5.202, 8.061, 16.547], [0.504, 4.17, 20.143], [4.156, 9.044, 13.582], [2.179, 2.768, 18.146], [5.51, 3.139, 18.309], [10.056, 7.938, 14.781], [4.868, 1.461, 11.487], [5.064, 7.245, 14.507], [3.52, 10.298, 11.768], [7.564, 1.417, 18.044], [4.107, 3.096, 14.219]]}, "structure_after_r2SCAN": {"cell_angstrom": [10.5, 10.5, 27.0], "elements": "O O O Si O Si O Si O O O Si Si O Si O Si O O Si O O O Si Si O O O Si Si O Si O Si O Si O Si O Si O O Si O Si O O O O Si O O O O O O O O O O Si O Si O Si O O O O O Si O O O O O Hf O Hf Hf Hf Hf O O O O Hf O O Hf O O Hf O O Hf O O Hf O O O Hf O O O O Hf O Hf Hf O O O Hf O Hf O Hf O Hf O O Hf O O O O O O O O O O Hf Hf O Hf O Hf O O Hf O Tm O O O Tm O O Mg Mg", "tags": "000101100101110000010110110111000110101010011011010010101100001101010001111121112211212122222212221121112121221222111212111222212112112122122112111111111", "positions_angstrom": [[5.747, 2.725, 7.383], [1.735, 3.892, 5.415], [0.318, 4.396, 7.561], [6.462, 2.841, 8.836], [6.294, 5.914, 7.244], [2.437, 9.753, 16.29], [1.389, 3.651, 9.772], [0.259, 4.372, 5.934], [9.318, 0.576, 5.153], [7.978, 5.004, 11.608], [5.131, 6.697, 5.148], [2.976, 8.954, 10.962], [0.694, 4.932, 9.026], [8.438, 9.865, 10.006], [8.843, 1.992, 5.813], [10.344, 5.91, 5.531], [7.461, 5.685, 8.346], [9.013, 8.357, 5.793], [1.593, 8.544, 7.517], [9.278, 8.665, 10.658], [6.5, 4.325, 5.192], [6.232, 9.442, 8.648], [10.173, 1.483, 9.787], [5.953, 2.95, 5.794], [1.082, 7.913, 8.914], [10.296, 9.191, 11.78], [3.918, 0.04, 8.38], [9.93, 5.246, 9.999], [9.585, 4.88, 11.546], [4.667, 9.046, 8.59], [9.634, 3.344, 5.323], [9.035, 6.769, 5.995], [1.346, 0.962, 8.185], [6.142, 6.264, 13.772], [6.1, 0.088, 11.054], [6.416, 5.857, 5.614], [1.755, 8.949, 9.953], [2.049, 9.017, 6.034], [7.229, 1.414, 9.049], [10.226, 0.905, 8.216], [6.929, 6.461, 9.643], [4.352, 7.884, 7.486], [3.193, 3.701, 6.143], [1.534, 6.334, 8.945], [7.263, 6.416, 11.21], [0.735, 9.336, 5.177], [4.223, 8.426, 10.049], [5.286, 1.794, 13.382], [9.304, 1.963, 7.382], [6.974, 10.458, 9.715], [8.743, 6.346, 7.568], [9.842, 10.011, 7.49], [10.3, 5.832, 12.64], [4.4, 3.028, 5.23], [10.044, 7.967, 9.4], [3.531, 5.275, 6.624], [5.393, 3.007, 10.01], [5.949, 6.527, 12.152], [7.236, 1.981, 5.478], [2.794, 10.474, 6.142], [9.833, 9.723, 5.889], [7.792, 6.409, 5.04], [0.623, 2.494, 10.648], [9.345, 0.612, 17.498], [3.943, 6.858, 6.25], [10.082, 3.306, 11.72], [7.516, 4.09, 8.662], [1.609, 1.984, 11.814], [2.828, 7.73, 5.437], [3.059, 2.506, 7.265], [2.815, 0.906, 7.495], [8.278, 7.651, 11.435], [2.59, 9.647, 14.648], [5.612, 4.801, 14.266], [8.618, 5.612, 16.502], [2.312, 3.43, 14.246], [0.738, 5.943, 21.324], [4.66, 2.621, 15.829], [0.671, 1.411, 17.665], [9.258, 3.75, 16.237], [2.489, 8.608, 20.22], [7.737, 5.944, 21.324], [0.564, 2.494, 15.95], [2.558, 8.216, 12.374], [7.738, 7.196, 19.741], [2.795, 0.669, 17.066], [9.487, 8.607, 20.222], [6.018, 0.829, 17.234], [7.735, 4.472, 19.937], [5.984, 3.356, 20.226], [0.736, 9.723, 19.937], [9.486, 4.796, 21.752], [7.738, 0.692, 21.33], [7.735, 1.946, 19.749], [9.622, 3.06, 18.078], [0.737, 0.691, 21.331], [5.992, 10.045, 21.752], [2.487, 4.794, 21.754], [0.594, 2.524, 13.639], [7.389, 2.973, 16.087], [7.74, 9.725, 19.933], [5.317, 9.98, 15.108], [7.826, 7.16, 17.664], [9.594, 3.819, 14.24], [5.982, 1.988, 21.703], [6.038, 6.37, 16.818], [2.485, 7.236, 21.692], [9.229, 9.57, 16.175], [5.987, 7.239, 21.694], [4.236, 5.944, 21.322], [5.671, 4.494, 16.416], [4.234, 4.471, 19.934], [9.485, 10.043, 21.755], [9.489, 1.986, 21.703], [0.862, 9.276, 13.392], [9.33, 8.419, 17.952], [6.333, 1.223, 15.155], [2.484, 1.984, 21.705], [9.643, 6.182, 14.502], [5.984, 4.798, 21.748], [4.382, 1.836, 17.678], [6.197, 8.498, 18.163], [3.762, 5.04, 16.279], [2.485, 3.354, 20.229], [0.737, 7.196, 19.739], [4.237, 7.196, 19.739], [2.49, 10.042, 21.75], [7.726, 6.375, 14.062], [9.489, 7.237, 21.696], [8.088, 0.387, 15.114], [0.846, 9.895, 16.62], [0.737, 1.944, 19.747], [7.593, 8.376, 16.049], [3.42, 8.628, 16.887], [9.485, 3.356, 20.228], [2.074, 4.133, 16.187], [4.234, 1.945, 19.747], [5.99, 8.608, 20.22], [0.545, 5.313, 15.844], [4.239, 0.691, 21.33], [4.242, 9.724, 19.936], [0.325, 0.585, 13.88], [5.391, 8.336, 16.399], [0.737, 4.471, 19.937], [4.338, 9.228, 13.42], [2.386, 3.048, 17.947], [5.727, 3.404, 18.123], [10.231, 8.179, 14.646], [4.711, 1.567, 11.356], [5.214, 7.463, 14.4], [3.447, 10.347, 11.65], [7.733, 1.672, 17.846], [4.262, 3.353, 14.058]]}, "notes_on_the_results": {"known_limit": "Where our DFT code holds a lanthanide's 4f shell in the core, it uses pslibrary's PAW files with an added f projector. That projector was set by agreement with VASP, so a repeat in VASP isn't wholly independent. "}, "run_times": ["melt and quench of 2 cells with the learned potential PET-MAD, 64 runs (153 atoms): 1,889 to 3,567 s each on 4 vCPUs (AMD EPYC, Intel Xeon).", "r²SCAN relaxation in our DFT code, 128 runs (153 atoms): 100 to 646 s each on 16 vCPUs (AMD EPYC, Intel Xeon).", "HSE06 single point in our DFT code, 4 runs (153 atoms): 414 to 759 s each on 16 vCPUs (AMD EPYC)."]}